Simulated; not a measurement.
{"formula": "RbLaCu2F8", "space_group": "I422", "property": "magnetic ground state among collinear orders", "method": {"name": "r²SCAN", "program": "dft", "known_error": "On insulators without a U in our tests, it told rightly whether a magnet has a net moment or is an antiferromagnet in 124 of 135, missed measured ordered moments by 0.4 μB on average, and gave an order to 9 of 22 that really have none. Its competing phases and elements may have used any of our builds. Put on one zero, their energies agreed within 0.13 meV per atom in nine of ten, but about one magnetic run in fifty ended in another state."}, "notes": ["The moments are spins alone, and a site's is that within a sphere whose radius is about 0.4 of its atom's shortest bond."], "caution": "Some of these results are doubtful; see the notes after them.", "structure": {"cell": {"a": 5.922, "c": 10.602}, "sites": [["Rb", "2a", 0, 0, 0], ["La", "2b", 0, 0, 0.5], ["Cu", "4d", 0, 0.5, 0.25], ["F", "16k", 0.135, 0.3134, 0.6274]], "relaxed_in": "r²SCAN", "starting_structure": "a calculated one, made by putting other elements into a structure from the Materials Project or the Crystallography Open Database and relaxing it with the learned potential PET-OMat"}, "values": {"magnetic_order": "antiferromagnetic", "kind_of_order_is_decided_in_this_method": true, "net_moment_μB_per_formula_unit": 0.0, "site_moments_μB": {"Cu": [0.76, -0.76], "F": [0.06, -0.06]}, "list_of_orders": [{"order": "the ground state's order (spins opposed in none of the Cu–Cu pairs at 4.19 Å and all at 5.30 Å)", "energy_meV_per_magnetic_atom": -0.7}, {"order": "spins opposed in half of the Cu–Cu pairs at 4.19 Å and all at 5.30 Å", "energy_meV_per_magnetic_atom": -0.5}, {"order": "spins opposed in all of the Cu–Cu pairs at 4.19 Å and none at 5.30 Å", "energy_meV_per_magnetic_atom": -0.4}, {"order": "spins opposed in half of the Cu–Cu pairs at 4.19 Å and half at 5.30 Å", "energy_meV_per_magnetic_atom": -0.3}, {"order": "parallel spins", "energy_meV_per_magnetic_atom": 0}]}, "ground_state": {"method": "r²SCAN", "program": "dft", "energy_above_hull_meV_per_atom": 45}, "notes_on_the_results": {"notes": ["By their coarse meshes of k-points, the list's energies can be several meV off.", "The lowest orders that were compared lie within 1 meV per magnetic atom of each other, so in this method the crystal would order only below about 10 K, if at all, unless other pairs of spins couple more strongly.", "Spins are parallel out to 4.19 Å, and opposed in all of the Cu–Cu pairs at 5.30 Å and in none at 5.92 Å. The spins form alternating (001) layers, 5.3 Å apart.", "This is the lowest state found from eight collinear starts. The list's distances and energies, per Cu, are from rougher runs with fewer k-points, on the structure relaxed from parallel spins. With the full k-points, and relaxed only where that promised a gain, this state lies 0.7 meV per Cu below parallel spins. Relaxing this order promised next to no gain, so its structure is the one to which the parallel start relaxed. The list leaves out further states, from −0.3 up.", "Without a U, the gap in r²SCAN of a compound with moments on an open d shell can be several times too narrow."]}}